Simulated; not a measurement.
{"formula": "Fe7Se8", "space_group": "P3_121", "property": "band gap", "method": {"name": "HSE06, without phonons or spin–orbit coupling", "program": "dft", "known_error": "In our tests on 44 magnetic insulators of 3d metals, HSE06 missed the measured gap, mostly an edge of absorption, by 0.7 eV on average, and was usually too wide."}, "notes": ["The least direct gap is taken within one spin.", "HSE06 can open a false gap in a magnetic chalcogenide, pnictide or intermetallic compound of V, Cr, Fe, Co or Ni that is really a metal, or make a real gap far too wide: in one of our tests three times the measured one.", "The remaining notes are on the crystal's structure and ground state.", "r²SCAN's large moments can open a gap in a chalcogenide or pnictide of Fe, Co or Ni that is really a metal, as FeSe is, though a real gap may also be over twice as wide.", "r²SCAN can choose the wrong magnetic order, or give one to a crystal that really has none."], "caution": "The crystal's structure or ground state is in some doubt; see the notes after the results.", "values": {"band_gap_eV": 1.1, "gap_type": "between opposite spins", "valence_top_at": "Γ", "conduction_bottom_at": "M", "least_direct_gap_eV": 1.16, "least_direct_gap_at": "Γ"}, "structure": {"cell": {"a": 7.275, "c": 18.036}, "sites": [["Fe", "3a", -0.0631, 0, "1/3"], ["Fe", "3a", 0.5308, 0, "1/3"], ["Fe", "3b", -0.0238, 0, "5/6"], ["Fe", "6c", 0.0053, 0.4695, 0.005], ["Fe", "6c", -0.0039, 0.4607, 0.4992], ["Se", "6c", 0.1768, 0.339, 0.0957], ["Se", "6c", 0.1742, 0.3279, 0.4122], ["Se", "6c", 0.1726, 0.3312, 0.746], ["Se", "6c", 0.3388, 0.67, 0.2517]], "relaxed_in": "r²SCAN", "starting_structure": "one from the Crystallography Open Database, whose cell is measured, but whose atoms' places may be assumed or poorly refined"}, "ground_state": {"method": "r²SCAN", "program": "dft", "energy_above_hull_meV_per_atom": 105, "band_gap_eV": 0.19, "magnetic_order": "ferrimagnetic"}, "notes_on_the_results": {"notes": ["The valence top is in the majority spin, and the conduction bottom in the other.", "The remaining notes are on the crystal's structure and ground state.", "The crystal's relaxation moved far from the starting structure.", "Its volume ends 6% larger than in the measured structure from which it began, which is beyond the usual error."]}, "run_times": {"this_property": ["HSE06 single point with band energies (45 atoms, 9 k-points, bands at 3 k-points, spin-polarised): 6.0 min on 32 vCPUs (AMD EPYC)."]}}